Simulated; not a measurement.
{"formula": "ZnSb", "space_group": "P2_1/c", "property": "refractive index and optical absorption", "method": {"name": "r²SCAN+rVV10 by independent particles, moved to HSE06's gap, without excitons, local fields, phonons or spin–orbit coupling", "program": "dft", "known_error": "In our tests on 54 crystals with direct gaps over 1.2 eV, it missed the refractive index measured below the gap by 3% on average, while Abbe numbers were about a quarter too high, and absorption near the edge was often only half the measured."}, "notes": ["Coordinates of k are in the reciprocal axes of the conventional cell."], "caution": "Some of these results are doubtful; see the notes after them.", "structure": {"cell": {"a": 4.534, "b": 6.418, "c": 8.224, "beta": 122.83}, "sites": [["Zn", "4e", 0.2023, 0.0937, 0.1668], ["Sb", "4e", 0.1195, 0.6529, 0.1496]], "relaxed_in": "r²SCAN+rVV10", "starting_structure": "a calculated one from the Open Quantum Materials Database"}, "values": {"refractive_index_at_long_wavelengths": 4.64, "electronic_permittivity": 21.6, "refractive_index_at_589_nm": 4.89, "refractive_index_at_589_nm_by_polarisation": {"at 47° from c": 4.23, "at 14° from a": 4.37, "along b": 5.91}, "birefringence_at_long_wavelengths": 0.983, "birefringence_at_589_nm": 1.682, "abbe_number": null, "onset_of_direct_absorption_at_1_per_μm_eV": 0.55, "onset_above_band_gap_eV": 0.01, "onset_of_direct_absorption_at_10_per_μm_eV": 1.43, "direct_absorption_at_589_nm_per_μm": 46, "efficiency_of_an_ideal_solar_cell_0.5_μm_thick_by_direct_absorption_percent": 16.3}, "measured": ["Measured on ZnSb (Pbca): refractive index 4.3 (single crystal, along c, polarised mid-infrared interference fringes).", "Measured on ZnSb (Pbca): refractive index 4.51 (single crystal, along a, polarised mid-infrared interference fringes).", "Measured on ZnSb (Pbca): refractive index 4.25 (single crystal, along b, polarised mid-infrared interference fringes)."], "ground_state": {"method": "r²SCAN+rVV10", "program": "dft", "energy_above_hull_meV_per_atom": 6, "magnetic_order": "none"}, "notes_on_the_results": {"notes": ["Every transition is moved up by 0.31 eV, which makes the least direct gap 0.55 eV, as in HSE06. That is also its band gap, to within 0.02 eV.", "The transition across r²SCAN+rVV10's least direct gap, at a point near k = (0.01, 0.34, 0.02), is allowed: its Kane energy 2|p|²/m is 1.62 eV, as a mean over polarisations.", "Some polarisation reaches 1 per μm at 0.55 eV, and at 0.88 eV all of them do, a spread of 0.34 eV. The first polarisation lies at 12° from a and the last nearly perpendicular to the ab plane, 83° apart.", "Up to 8 eV, the mean ε₂, smoothed by 0.1 eV, has peaks of 7.4 at 0.9 eV, 25 at 2.4 eV and 20 at 3.9 eV.", "Light of 589 nm lies above the direct gap, so the index there is the real part of a complex one, which we haven't tested and which can change fast with the wavelength. The mean index doesn't rise from 656 nm to 486, where it is 5.10 and 4.17, so it has no Abbe number.", "Sunlight (AM1.5G) offers 65.4 mA/cm² above the band gap of 0.54 eV, of which a film 500 nm thick on a mirror, with no reflection at its front, absorbs 64.3. With only the radiative loss of a perfect absorber with that gap, a film's efficiency would be 16.3%. That is as uncertain as the absorption near the edge.", "The shift exceeds the gap that it corrects, so the strength of the absorption near the edge is uncertain. Local fields, which are strong in a molecule or a molecular ion, would lower the index most along its bonds, and can halve the birefringence. If p, d or f levels of Sb form a band edge, spin–orbit coupling mixes them, which can shrink the spread between polarisations.", "Spin–orbit coupling, which is left out, narrows the least direct gap by 0.06 eV, and may move the onsets by as much.", "The onsets share the error of HSE06's gap. In our tests on 27 semiconductors to which it gave under 1 eV, HSE06 missed the measured gap by 0.2 eV on average.", "The remaining notes are on the crystal's structure and ground state.", "The crystal lies 6 meV per atom above another structure of this formula, a measured one (COD 9008882) in space group Pbca.", "In r²SCAN+rVV10, a gap as narrow as this crystal's is often half the real one, or less."]}, "run_times": {"this_property": ["HSE06 single point with band energies, 4 runs (8 atoms, 72 k-points): from 21 s to 27 s (both of those: bands at 15 k-points) on 16 vCPUs (AMD EPYC), summing to 95 s.", "r²SCAN+rVV10 single point with independent-particle optics (8 atoms, 160 k-points, 80-point k-mesh for the optics, 92 bands, k·p interpolation between the k-points): 62 s on 4 vCPUs (AMD EPYC).", "r²SCAN+rVV10 single point with independent-particle optics (8 atoms, 160 k-points, 1 k-point for the optics, 11 empty bands): 30 s on 4 vCPUs (AMD EPYC).", "Together these used 31 vCPU-minutes."]}}